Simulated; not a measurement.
{"formula": "Ba6AuZn5", "space_group": "Cmmm", "property": "electric field gradients and quadrupole couplings", "method": {"name": "r²SCAN", "program": "dft", "known_error": "These runs use's own PAW data, which differ from the ground state's."}, "notes": ["The gradients are for atoms at rest. Vzz is the tensor's principal value of largest size. A coupling is the size of eQVzz/h, for the isotope's tabulated quadrupole moment Q (Stone, IAEA, INDC(NDS)-0833, 2021). A site's number counts its element's sites in the structure's order.", "Spin–orbit coupling is left out, which can move the gradients at and beside Au. In our tests it moved some heavy elements' by next to nothing, and Bi's in Bi₂Se₃ by over half."], "caution": "Some of these results are doubtful; see the notes after them.", "structure": {"cell": {"a": 5.732, "b": 17.297, "c": 8.11}, "sites": [["Ba", "4k", 0, 0, 0.2449], ["Ba", "8n", 0, 0.3364, 0.2493], ["Au", "2b", 0.5, 0, 0], ["Zn", "2c", 0.5, 0, 0.5], ["Zn", "4i", 0, 0.1768, 0], ["Zn", "4j", 0, 0.1655, 0.5]], "relaxed_in": "r²SCAN", "starting_structure": "a calculated one from the Alexandria database"}, "values": {"sites": {"Ba1": {"Vzz_1e21_V_per_m2": 0.72, "asymmetry": 0.25, "isotope": "137Ba", "quadrupole_coupling_size_MHz": 4.12, "highest_NQR_line_MHz": 2.08}, "Ba2": {"Vzz_1e21_V_per_m2": 0.6, "asymmetry": 0.4, "isotope": "137Ba", "quadrupole_coupling_size_MHz": 3.4, "highest_NQR_line_MHz": 1.74}, "Au": {"Vzz_1e21_V_per_m2": -5.38, "asymmetry": 0.18, "Vzz_axis": "along c", "isotope": "197Au", "quadrupole_coupling_size_MHz": 71.2, "highest_NQR_line_MHz": 35.8}, "Zn1": {"Vzz_1e21_V_per_m2": 1.7, "asymmetry": 0.84, "isotope": "67Zn", "quadrupole_coupling_size_MHz": 5.01, "highest_NQR_line_MHz": 1.36}, "Zn2": {"Vzz_1e21_V_per_m2": null}, "Zn3": {"Vzz_1e21_V_per_m2": -0.61, "asymmetry": 0.56, "isotope": "67Zn", "quadrupole_coupling_size_MHz": 1.8, "highest_NQR_line_MHz": 0.512}}}, "ground_state": {"method": "r²SCAN", "program": "dft", "energy_above_hull_meV_per_atom": 40, "magnetic_order": "none"}, "notes_on_the_results": {"notes": ["In 10²¹ V/m², Vzz comes out as +0.18 (asymmetry 0.07) at Zn2. That isn't given as a value, since it changes much with the k-points.", "At Au, a coarser mesh of k-points changes the gradient by 10%.", "By Löwdin's projections in the DFT code, Au's d orbitals hold 9.73 electrons, and dxy + dx²−y² − (dxz + dyz)/2 − dz² is 0.00, with z along the axis of Vzz. These counts move charge from anions to cations, so they compare only between sites with like neighbours, and to about 0.03 electron. A positive imbalance makes Vzz more positive, but uneven p orbitals, which aren't counted, often outweigh it.", "The gradient at Au is less sure than the known error says. Those of linear gold(I) were 11 to 38% too small, and those of square-planar gold(III) up to 1.9 mm/s off, most of all where the measured one is near zero.", "At Ba1, Ba2, Zn1 and Zn3, a coarser mesh of k-points may change the gradient by up to a quarter, or by 0.04 × 10²¹ V/m² where it is small.", "Where the asymmetry is near 1, Vzz's sign and axis say little."]}, "run_times": {"this_property": ["r²SCAN single point with electric field gradients (12 atoms, 480 k-points): 99 s on 4 vCPUs (Intel Xeon).", "r²SCAN single point with electric field gradients on a coarser k-mesh as a check (12 atoms, 216 k-points): 76 s on 4 vCPUs (Intel Xeon).", "r²SCAN single point (12 atoms, 216 k-points): 17 s on 16 vCPUs (AMD EPYC).", "Together these used 16 vCPU-minutes."]}}